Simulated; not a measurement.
{"formula": "Sr2MnO3Cl", "space_group": "P4/nmm", "property": "magnetic ground state among collinear orders", "method": {"name": "r²SCAN", "program": "dft", "known_error": "On oxides and halides that come out as metals without a U in our tests, it told rightly whether a magnet has a net moment or is an antiferromagnet in 25 of 44, and gave moments to 32 of 38 that have no magnetic order. Its competing phases and elements may have used any of our builds. Put on one zero, their energies agreed within 0.13 meV per atom in nine of ten, but about one magnetic run in fifty ended in another state."}, "notes": ["The moments are spins alone, and a site's is that within a sphere whose radius is about 0.4 of its atom's shortest bond.", "A label such as O1 counts that element's sites, in the structure's order.", "The polarisation is averaged over about 0.1 eV.", "Without a U, r²SCAN can turn an insulating oxide or halide with moments into a metal.", "r²SCAN can give a metal moments that are too large, or that the real one lacks, and can choose the wrong order."], "caution": "Some of these results are doubtful; see the notes after them.", "structure": {"origin_choice": 2, "cell": {"a": 3.872, "c": 14.663}, "sites": [["Sr", "2c", 0.25, 0.25, 0.0922], ["Sr", "2c", 0.25, 0.25, 0.3409], ["Mn", "2c", 0.25, 0.25, 0.7908], ["O", "2c", 0.25, 0.25, 0.9252], ["O", "4f", 0.75, 0.25, 0.2284], ["Cl", "2c", 0.25, 0.25, 0.5769]], "relaxed_in": "r²SCAN", "starting_structure": "a measured one from the Crystallography Open Database"}, "values": {"magnetic_order": "ferromagnetic", "kind_of_order_is_decided_in_this_method": false, "net_moment_μB_per_formula_unit": 4.0, "magnetisation_T": 0.42, "site_moments_μB": {"Mn": 3.26, "O1": 0.12, "O2": 0.03}, "spin_polarisation_at_fermi_level_percent": 100, "whole_band_gap_of_the_insulating_spin_eV": 3.1, "list_of_orders": [{"order": "parallel spins", "energy_meV_per_magnetic_atom": 0}, {"order": "spins opposed in none of the Mn–Mn pairs at 3.87 Å, none at 6.72 Å and all at 8.96 Å", "energy_meV_per_magnetic_atom": 0.0}, {"order": "spins opposed in none of the Mn–Mn pairs at 3.87 Å, all at 6.72 Å and none at 8.96 Å", "energy_meV_per_magnetic_atom": 8.2}, {"order": "spins opposed in none of the Mn–Mn pairs at 3.87 Å, all at 6.72 Å and all at 8.96 Å", "energy_meV_per_magnetic_atom": 8.4}, {"order": "spins opposed in all of the Mn–Mn pairs at 3.87 Å, half at 6.72 Å and half at 8.96 Å", "energy_meV_per_magnetic_atom": 45}]}, "measured": ["The measured magnetic order is antiferromagnetic, by magnetic susceptibility (Knee and Weller, MRS Proceedings, 2002).", "A real order can be non-collinear, or repeat over a longer distance than any of the few arrangements that are calculated."], "ground_state": {"method": "r²SCAN", "program": "dft", "energy_above_hull_meV_per_atom": 8}, "notes_on_the_results": {"notes": ["By their coarse meshes of k-points, the list's energies can be several meV off.", "The magnetic order is undecided, since the lowest states are too close to rank with confidence. One of them has opposed spins and no net moment, and the values are for another. The pairs that O bridges at over 140° are Mn–O–Mn at 3.87 Å (163°).", "This is the lowest state found from seven collinear starts. The list's distances and energies, per Mn, are from rougher runs with fewer k-points, on the structure relaxed from parallel spins. With the two compared states relaxed and with the full k-points, the best other state lies within 0.1 meV per Mn of it. The list leaves out further states, from +23 up.", "The Mn ions lie on a symmetry axis and, by a rough count from the net moment, may have their d level partly filled, and no run started from a Jahn–Teller distortion that alternates from ion to ion. So r²SCAN could have missed a gap that needs such a distortion, or an order of the orbitals or charges.", "It is a half-metal, with its gap in the minority spin."]}}